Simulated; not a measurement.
{"formula": "Rb4Y3PuTe8", "space_group": "R-3m", "property": "band gap", "method": {"name": "HSE06, without phonons or spin–orbit coupling", "program": "dft", "known_error": "We have no test on such magnets, and in our tests on four magnetic dioxides of actinides HSE06 missed the measured gap by 0.3 eV on average."}, "notes": ["HSE06 with spin–orbit coupling isn't set up here for magnets.", "Spin–orbit coupling, which is left out, splits a partly filled f shell, and may change this gap markedly.", "The remaining notes are on the crystal's structure and ground state.", "A partly filled 5f shell has several states in r²SCAN, and a calculation can end in one that is up to 0.1 eV per atom above the lowest, with another gap and another ranking of the magnetic orders.", "r²SCAN+rVV10 can choose the wrong magnetic order, or give one to a crystal that really has none."], "caution": "The crystal's structure or ground state is in some doubt; see the notes after the results.", "values": {"band_gap_eV": 1.95, "gap_type": null, "least_direct_gap_eV": null, "band_gap_with_spin_orbit_eV": null}, "structure": {"cell": {"a": 9.043, "c": 25.248}, "sites": [["Rb", "3a", 0, 0, 0], ["Rb", "9e", 0.5, 0, 0], ["Y", "9d", 0.5, 0, 0.5], ["Pu", "3b", 0, 0, 0.5], ["Te", "6c", 0, 0, 0.2339], ["Te", "18h", 0.1643, 0.8357, 0.0991]], "relaxed_in": "r²SCAN+rVV10", "starting_structure": "a calculated one from the Alexandria database"}, "ground_state": {"method": "r²SCAN+rVV10", "program": "dft", "energy_above_hull_meV_per_atom": 0, "band_gap_eV": 0.86, "band_gap_with_spin_orbit_eV": 0.79, "magnetic_order": "antiferromagnetic", "kind_of_order_is_decided_in_this_method": false}, "notes_on_the_results": {"notes": ["Whether the gap is direct is left open, since the calculated cell, of 32 atoms, is nearly 8 copies of a smaller one, whose bands it folds together.", "The remaining notes are on the crystal's structure and ground state.", "The ground state's moments on plutonium are the spins alone, without the orbital moments that spin–orbit coupling brings. The real moments on plutonium, and their order, may be quite different, or they may vanish.", "The magnetic order is undecided, since the lowest states are too close to rank with confidence.", "The gap depends on the order: in r²SCAN+rVV10 and on the same k-points, another state, with a net moment of 5.0 μB per formula unit, has a gap that is 0.17 eV narrower.", "In its magnetic order, a distortion strains the crystal by up to 0.3%, which is averaged out in the structure that is given."]}, "run_times": {"this_property": ["HSE06 single point with band energies, 2 runs (32 atoms, 4 k-points, bands at 5 k-points, spin-polarised): 39 to 55 min each on 32 vCPUs (Intel Xeon).", "PBEsol+U single point, 2 runs (32 atoms, 3 k-points, spin-polarised): 28 to 45 s each on 4 vCPUs (AMD EPYC).", "PBEsol+U search for the lowest filling of the orbitals (32 atoms, 3 k-points, spin-polarised, light settings): 8.4 min on 4 vCPUs (AMD EPYC).", "Together these used 51 vCPU-hours."]}}